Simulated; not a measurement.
{"formula": "NaCoRuCl6", "space_group": "C2", "property": "lattice thermal conductivity", "of": {"temperature_K": 600}, "method": {"name": "the phonons' Boltzmann equation with three-phonon, four-phonon and isotope scattering but none by spins, and wave-like tunnelling between branches, on forces from r²SCAN+U", "program": "The DFT code, phono3py 4.13 and FourPhonon 1.3, with our own scripts for the force constants", "known_error": "Our test against measurement left out runs that failed such a check."}, "notes": ["The crystal is taken as perfectly ordered, and any mixing of its elements on one kind of site, as in a solid solution, would usually lower the conductivity, and greatly if their masses differ widely.", "The forces are those of the antiferromagnetic state that was calculated, at 0 K. Heat that the spins carry is left out, and so is their scattering of phonons. That scattering would lower the lattice's part, above all where the spins are disordered. In our test at 300 K, MnF₂, MnO and MnTe, and NiO and Fe₂O₃ with a U, came out at 0.7 to 1.4 times their measured conductivities, but Cr₂O₃ at 3.4 times.", "An element's sites are numbered in the order in which the structure lists them.", "Wavevectors q are in the reciprocal axes of the conventional cell.", "The remaining notes are on the crystal's structure and ground state.", "The crystal's structure is within 0.1 Å of space group P312.", "r²SCAN+U can choose the wrong magnetic order, or give one to a crystal that really has none.", "With a U, an order of the d orbitals can distort a crystal far more than it really does."], "caution": "Some of these results are doubtful; see the notes after them.", "values": {"conductivity_W_per_m_K": null}, "structure": {"cell": {"a": 6.244, "b": 10.713, "c": 6.134, "beta": 90.52}, "sites": [["Na", "2a", 0, 0, 0], ["Co", "2b", 0, 0.6714, 0.5], ["Ru", "2b", 0, 0.334, 0.5], ["Cl", "4c", 0.1365, 0.4986, 0.7231], ["Cl", "4c", 0.1713, 0.1863, 0.7215], ["Cl", "4c", 0.1858, 0.8249, 0.7211]], "relaxed_in": "r²SCAN+U (U = 2.3 eV on Co)", "starting_structure": "a calculated one from the Alexandria database"}, "ground_state": {"method": "r²SCAN+U", "program": "dft", "energy_above_hull_meV_per_atom": 14, "magnetic_order": "antiferromagnetic"}, "notes_on_the_results": {"notes": ["Those differ slightly, which adds to the error of any difference between the runs, and can by itself fail a check.", "The conductivity isn't settled, since the fitted force constants miss the harmonic forces by 5.1%, where the limit is 5%. That is a failure of the fit, which in a magnet or a metal can come of the electrons changing their state as the atoms move.", "The fitted force constants miss the cubic forces by 27.7%, where the limit is 25%. That is a failure of the fit, which in a magnet or a metal can come of the electrons changing their state as the atoms move. In displacements as large as thermal motion's at 600 K the cubic forces are 31.8% of the harmonic ones, and we trust force constants of the lattice at rest only up to 30%. Its phonons' widths are on average 9.2% of their frequencies, where we trust this perturbation theory only up to 8%. The solution itself came to 0.81 W/(m K), as a mean over directions. That and the figures below may be far off, and count as no values. In our tests, crystals that were too anharmonic mostly came out at 0.4 to 0.9 times their measured conductivities, but CuI at 4 times. The force constants were fitted to the forces in 78 randomly displaced supercells, with Born charges found by perturbation theory with PBEsol+U, on the crystal as relaxed in that, with a U of 3.32 eV on Co and 3.5 eV on Ru.", "By direction, the solution came to 1.03 W/(m K) along a, 0.95 along b and 0.44 along c.", "The heat capacity is 1.78 MJ/(m³ K). In displacements as large as classical thermal motion's, the cubic forces are 32% of the harmonic ones. The strongest bonds set that figure, which says little of a loosely held atom. Over all the modes, most of which carry little heat, the phonons' widths are on average 9.2% of their frequencies. Four-phonon collisions make 17% of the scattering of those that carry the heat.", "Half of the heat is carried by phonons below 43 cm⁻¹, and nine tenths below 97, in a spectrum that reaches 325 and whose widest gap runs from 199 to 217. Half is carried by free paths of over 4.8 nm, in modes that hold 1.3% of the heat capacity. Half is carried by phonons that are faster than 2.0 km/s, and half by those that live longer than 2.3 ps. These medians follow whichever modes still carry the heat, so more scattering can raise them. Those figures are of the mean over directions. In the worst one, half of the heat is carried by modes that hold 0.71% of the heat capacity, and the carriers' velocities have a median component that way of 1.0 km/s, and their lifetimes a median of 2.5 ps. In the best, those are 0.68%, 1.7 km/s and 2.3 ps.", "By frequency, in steps of 20 cm⁻¹ from zero, the shares of the heat are 14, 32, 25, 13, 6, 3 and 2%, with 4% above 140. By branch, counted from the lowest at each wavevector, the first 6 carry 19, 27, 38, 4, 2 and 1%, and the other 21 together 9%.", "These are the 8 modes with the largest shares of the heat on this mesh of 1,210 wavevectors, each with its number of equivalent wavevectors, its frequency, speed and lifetime, and their joint share: branch 3 at q = (1/11, 0, 0), ×2, 21 cm⁻¹, 4.3 km/s, 18 ps, 3.3%; branch 3 at q = (0, 1/5, 0), ×2, 26 cm⁻¹, 4.2 km/s, 11 ps, 2.7%; branch 3 at q = (1/11, 1/5, 0), ×4, 34 cm⁻¹, 4.2 km/s, 6.9 ps, 2.6%; branch 2 at q = (1/11, 0, 0), ×2, 13 cm⁻¹, 2.6 km/s, 39 ps, 2.6%; branch 3 at q = (0, 0, 1/11), ×2, 15 cm⁻¹, 3.0 km/s, 17 ps, 1.6%; branch 3 at q = (1/11, 1/5, 1/11), ×4, 34 cm⁻¹, 3.6 km/s, 5.5 ps, 1.4%; branch 2 at q = (1/11, 1/5, 0), ×4, 18 cm⁻¹, 2.3 km/s, 11 ps, 1.3%; branch 3 at q = (0, 1/5, 1/11), ×4, 29 cm⁻¹, 3.8 km/s, 4.1 ps, 1.3%. The modes nearest Γ also stand for the longer waves that the mesh misses, so their shares, and those of the lowest frequencies, depend on the mesh. The four-phonon rates are sampled at random, so the lifetime and share of a mode that is scattered mostly that way can be far off.", "It would be 14% higher without four-phonon scattering, the same with one isotope of each element, and the same by relaxation times, which treat every collision as resisting the flow. Tunnelling between modes gives 34% of it, or 0.27 W/(m K), which is left out of the shares of the heat above. Our own correction for the longest sound waves, which phono3py's mesh samples poorly, gives 7% of the conductivity. In grains of 100 nm, whose walls scatter every phonon, it is 0.75 W/(m K), or 93% as much. That includes 0.27 W/(m K) of tunnelling, which was calculated again with the walls' scattering added to the modes' widths. Of the heat in those grains, tunnelling aside, half is carried below 46 cm⁻¹ and nine tenths below 105, and the lowest three branches carry 82%. With tunnelling, the conductivity within such a grain is 0.93 W/(m K) along a, 0.89 along b and 0.42 along c. Tunnelling isn't calculated again for the mean values without four-phonon scattering and with one isotope of each element, but is held at 0.27 W/(m K).", "By the fitted force constants, the lowest optical mode at Γ is 84 cm⁻¹, with 70% of its kinetic energy on Cl (37% on Cl2 and 19% on Cl1) and 21% on Na; and the lowest mode of the waves that double the cell, at q = (0, 0, 1/2), is 34 cm⁻¹, moving the atoms mostly along b, with 56% of its kinetic energy on Cl (20% on Cl1 and 19% on Cl3), 28% on Ru and 16% on Co. Under 40 cm⁻¹ the fit can be off by tens of cm⁻¹, and can hide a weak instability. A mode can be low because its atoms are heavy, so these shares needn't show which atom is held most loosely.", "At 600 K its phonons are strongly damped. Heat then also shifts their frequencies, which is left out, and can change the value by a third or more.", "A separate calculation of its harmonic spectrum, by frozen waves, found no imaginary mode at its own wavevectors.", "The remaining notes are on the crystal's structure and ground state.", "The crystal's relaxation began in space group P312 with 9 atoms in the primitive cell, and didn't keep that symmetry.", "The crystal has moments on Ru, which has no U, and in our tests on such compounds the gap in r²SCAN+U was typically a third of HSE06's.", "The ground state leaves out spin–orbit coupling, which is strong on Ru, and can change or remove the moments, and with them the order and any gap."]}, "run_times": {"this_property": ["Drawing of randomly displaced supercells: 1 s on 4 vCPUs (AMD EPYC).", "r²SCAN+U single point, with its SCF unconverged, 8 runs (spin-polarised): from 7.5 min (90 atoms, 4 k-points) to 72 min (90 atoms, 12 k-points) on 16 vCPUs, summing to 3.8 h.", "r²SCAN+U single point, 9 runs (spin-polarised): from 12 min (54 atoms, 2×2×2 k-mesh) to 1.9 h (90 atoms, 12 k-points) on 32 vCPUs, summing to 6.7 h.", "r²SCAN+U single point (90 atoms, 3 k-points, spin-polarised): 26 min on 16 vCPUs (Intel Xeon).", "r²SCAN+U single point, 72 runs (spin-polarised): from 28 s (54 atoms, 2×2×2 k-mesh) to 14 min (90 atoms, 6 k-points) on 16 vCPUs, summing to 5.3 h.", "PBEsol+U single point, 4 runs (18 atoms, spin-polarised): from 12 s to 17 s (both of those: 18 k-points, light settings) on 4 vCPUs (AMD EPYC), summing to 61 s.", "PBEsol+U single point (18 atoms, 108 k-points, spin-polarised): 28 s on 16 vCPUs (Intel Xeon).", "PBEsol+U search for the lowest filling of the orbitals, 2 runs (18 atoms, 8 k-points, spin-polarised, light settings): 30 s to 4.8 min each on 4 vCPUs.", "PBEsol+U relaxation (18 atoms, 24 k-points, spin-polarised, 8 steps): 20 s on 16 vCPUs (AMD EPYC).", "PBEsol+U single point with band energies, 2 runs (18 atoms, 108 k-points, spin-polarised): 29 s (bands at 53 k-points) and 36 s (bands at 26 k-points) on 16 vCPUs (Intel Xeon).", "PBEsol+U DFPT permittivity and Born charges with their ground state (18 atoms, 36 k-points, 144-point k-mesh for the field's response in a reduced basis, spin-polarised): 3.8 min on 16 vCPUs (Intel Xeon).", "phono3py and FourPhonon, phonon Boltzmann transport with three-phonon scattering and randomly sampled four-phonon processes, after a fit of force constants to given forces (9 atoms, 1,210 three-phonon q-points): 7.0 min on 16 vCPUs (AMD EPYC).", "Together these used 369 vCPU-hours."]}}